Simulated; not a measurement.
{"formula": "La2IrO5", "space_group": "I4/m", "property": "surface energy and band edges", "of": {"face": "(1 2 1)", "termination": "O, with O at 0.29 Å and LaIrO at 0.69 Å beneath it as cut"}, "method": {"name": "r²SCAN on a slab, with HSE06 for the band edges that are marked so", "program": "dft", "known_error": "Magnets with a gap are untested, and on ten faces of other crystals ionisation energies were on average 0.8 eV too low in r²SCAN and 0.4 eV off in HSE06, and up to 1.7 and 1.1 too low."}, "notes": ["Those differ slightly, which adds to the error of any difference between the runs, and can by itself fail a check.", "The slab was started in the crystal's magnetic order, and no other was tried at the face.", "The moments are sizes, for each element's outermost atoms, however deep those lie. Each is within a sphere whose radius is about 0.4 of its atom's shortest bond, so a change in that bond at the face changes the value by that alone.", "The cut breaks 13.8 La–O (2.41 to 2.65 Å) and 5.5 Ir–O (1.89 to 1.95 Å) bonds per nm², for the two new faces together.", "The slab's atoms weren't shaken in DFT, so any distortion that orders the orbitals at the face may have been missed. In our tests with a U on six faces whose ions have a choice of orbitals, shaking lowered two surface energies, by 12 and 23%.", "The slab is bare and stoichiometric. A learned potential (PET-OMat) chose its cut and starting positions, from which r²SCAN relaxed it, with its middle held. A reconstruction may have been missed.", "The values leave out spin–orbit coupling.", "The remaining notes are on the crystal's structure and ground state.", "The magnetic orders were compared without spin–orbit coupling, which is strong on Ir, and can change which is lowest.", "r²SCAN can choose the wrong magnetic order, or give one to a crystal that really has none."], "caution": "Some of these results are doubtful; see the notes after them.", "values": {"surface_energy_J_per_m2": 0.71, "ionisation_energy_eV": 4.66, "electron_affinity_eV": 4.34, "ionisation_energy_hse06_eV": 5.08, "electron_affinity_hse06_eV": 4.12, "gap_at_face_eV": 0.32, "tensile_surface_stress_averaged_over_directions_N_per_m": 0.6, "outer_atoms_move_out_from_slab_middle_A": {"O": -0.18}, "moment_within_spheres_of_topmost_atoms_μB": {"Ir": 1.14}, "their_moment_within_spheres_in_the_crystal_μB": {"Ir": 1.03}}, "structure": {"cell": {"a": 9.074, "c": 5.841}, "sites": [["La", "8h", 0.1072, 0.3199, 0], ["Ir", "4e", 0, 0, 0.2658], ["O", "4d", 0, 0.5, 0.25], ["O", "16i", 0.0943, 0.8107, 0.2454]], "relaxed_in": "r²SCAN", "starting_structure": "a calculated one from the Open Quantum Materials Database", "slab": {"atoms": 96, "thickness_A": 19.9, "surface_cell": {"a": 7.11, "b": 10.74, "gamma": 108.6}}}, "ground_state": {"method": "r²SCAN", "program": "dft", "energy_above_hull_meV_per_atom": 28, "magnetic_order": "antiferromagnetic", "kind_of_order_is_decided_in_this_method": false}, "notes_on_the_results": {"notes": ["Relaxing forms new Ir–O bonds of 1.88 Å in place of severed ones.", "It moves Ir atoms by up to 1.9 Å, so the values are of a face that has rearranged, and may no longer end as it was cut.", "The remaining notes are on the crystal's structure and ground state.", "The magnetic order is undecided, since the states that were compared may fill their orbitals differently.", "A distortion to a lower symmetry strains the crystal by up to 1.3% and shifts atoms by up to 0.04 Å, which is averaged out in the structure that is given.", "The ground state's band edges weren't searched for again with spin–orbit coupling, so its gap with that may be too wide.", "Without a U, the gap in r²SCAN of a compound with moments on an open d shell can be several times too narrow."]}, "run_times": {"this_property": ["The learned potential PET-OMat, first guess at the structure, which DFT may not use (32 atoms): 21 s on 4 vCPUs (AMD EPYC).", "The learned potential PET-OMat, screening and relaxations of candidate slabs, 5 runs: from 13 s (at most 96 atoms) to 7.1 min (at most 200 atoms, 5 faces) on 16 vCPUs, summing to 24 min.", "r²SCAN relaxation in a fixed cell, 4 runs (spin-polarised, cell with vacuum): from 5.0 min (64 atoms, 12 k-points, 7 steps) to 16 min (96 atoms, 16 k-points, 11 steps) on 16 vCPUs (AMD EPYC), summing to 38 min.", "r²SCAN relaxation in a fixed cell, 3 runs (spin-polarised, cell with vacuum): from 33 min (192 atoms, 4 k-points, 32 steps) to 40 min (288 atoms, 8 k-points, 11 steps) on 32 vCPUs (AMD EPYC), summing to 1.8 h.", "r²SCAN single point, 9 runs (spin-polarised): from 59 s (64 atoms, 6 k-points, cell with vacuum) to 13 min (32 atoms, 495 k-points) on 16 vCPUs (AMD EPYC), summing to 37 min.", "r²SCAN single point, 2 runs (15 k-points, spin-polarised, cell with vacuum): 48 min (192 atoms) and 61 min (288 atoms) on 32 vCPUs.", "r²SCAN single point with band energies, 4 runs (spin-polarised): from 36 s (32 atoms, 18 k-points, bands at 1 k-point) to 10 min (96 atoms, 20 k-points, bands at 20 k-points, cell with vacuum) on 16 vCPUs (AMD EPYC), summing to 19 min.", "r²SCAN single point with band energies (288 atoms, 15 k-points, bands at 10 k-points, spin-polarised, cell with vacuum): 79 min on 32 vCPUs (Intel Xeon).", "HSE06 single point with band energies (32 atoms, 18 k-points, bands at 4 k-points, spin-polarised): 4.2 min on 16 vCPUs (AMD EPYC).", "PBEsol+U single point, 2 runs (32 atoms, 6 k-points, spin-polarised): 22 to 44 s each on 4 vCPUs (Intel Xeon).", "PBEsol+U single point, 2 runs (32 atoms, 6 k-points, spin-polarised): 13 to 17 s each on 16 vCPUs.", "PBEsol+U search for the lowest filling of the orbitals (32 atoms, 6 k-points, spin-polarised, light settings): 1.8 min on 16 vCPUs (AMD EPYC).", "HSE06 single point with band energies (32 atoms, 18 k-points, bands at 4 k-points, spin-polarised): 25 min on 16 vCPUs (AMD EPYC).", "HSE06 single point, with its SCF unconverged (64 atoms, 9 k-points, spin-polarised, cell with vacuum): 23 min on 16 vCPUs (AMD EPYC).", "HSE06 single point, unfinished (64 atoms, 9 k-points, spin-polarised, cell with vacuum): 6.6 h on 16 vCPUs (AMD EPYC).", "HSE06 single point (64 atoms, 6 k-points, spin-polarised, cell with vacuum): 2.0 h on 32 vCPUs (AMD EPYC).", "Together these used 373 vCPU-hours.", "These runs were for 3 cuts of its faces together."]}}